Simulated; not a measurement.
{"formula": "ZnTe", "space_group": "P6_422", "property": "infrared spectrum", "method": {"name": "r²SCAN+rVV10, from the harmonic vibrations at Γ and the Born charges, with the response to a field in r²SCAN", "program": "dft", "known_error": "In our tests of r²SCAN on 200 measured infrared and Raman lines of 41 crystals, half of the frequencies were within 1.6% and nine in ten within 7%, soft ones worst, but no intensity was compared with a measurement."}, "notes": ["Only a few kinds of bond are examined in naming a mode's motion, so it may also stretch others.", "The lines are at their harmonic, transverse frequencies. Stability away from Γ wasn't calculated. Intensities are areas, averaged over directions and for a mole of the formula as it's written. A relative one has the largest as 100, and is null where symmetry forbids the line. Brackets give the direction of the field that is absorbed. Only the main shares of the kinetic energy are given.", "The values leave out spin–orbit coupling.", "The remaining notes are on the crystal's structure and ground state.", "Without spin–orbit coupling, a narrow gap in r²SCAN+rVV10 of a compound of Sb, Te, Hg or Tl can be too wide as well as too narrow.", "With spin–orbit coupling a gap in r²SCAN+rVV10 is usually too narrow, so it needn't be nearer the real one than the gap without."], "structure": {"cell": {"a": 4.272, "c": 9.674}, "sites": [["Zn", "3c", 0.5, 0, 0], ["Te", "3d", 0.5, 0, 0.5]], "relaxed_in": "r²SCAN+rVV10", "starting_structure": "a calculated one from the Materials Project"}, "values": {"infrared_active_lines": 4, "strongest_line_cm-1": 178, "its_intensity_km_per_mol": 204, "total_intensity_km_per_mol": 390, "highest_polar_longitudinal_frequency_cm-1": 206, "lines": [{"frequency_cm-1": 51, "symmetry": "B1", "relative_intensity": null, "raman_active": false, "kinetic_energy": "Zn 72%, Te 28%"}, {"frequency_cm-1": 54, "symmetry": "B2", "relative_intensity": null, "raman_active": false, "kinetic_energy": "Te 56%, Zn 44%"}, {"frequency_cm-1": 57, "symmetry": "E1 (⊥ c)", "relative_intensity": 4, "raman_active": true, "kinetic_energy": "Zn 55%, Te 45%"}, {"frequency_cm-1": 103, "symmetry": "B1", "relative_intensity": null, "raman_active": false, "kinetic_energy": "Te 72%, Zn 28%"}, {"frequency_cm-1": 122, "symmetry": "E2", "relative_intensity": null, "raman_active": true, "kinetic_energy": "Te 76%, Zn 24%"}, {"frequency_cm-1": 138, "symmetry": "E1 (⊥ c)", "relative_intensity": 16, "raman_active": true, "kinetic_energy": "Te 66%, Zn 34%"}, {"frequency_cm-1": 162, "symmetry": "A2 (∥ c)", "relative_intensity": 71, "raman_active": false, "kinetic_energy": "Zn 66%, Te 34%", "motion": "stretches Zn–Te"}, {"frequency_cm-1": 178, "symmetry": "E1 (⊥ c)", "relative_intensity": 100, "raman_active": true, "kinetic_energy": "Zn 77%, Te 23%", "motion": "stretches Zn–Te"}, {"frequency_cm-1": 187, "symmetry": "E2", "relative_intensity": null, "raman_active": true, "kinetic_energy": "Zn 76%, Te 24%", "motion": "stretches Zn–Te"}, {"frequency_cm-1": 198, "symmetry": "B2", "relative_intensity": null, "raman_active": false, "kinetic_energy": "Zn 56%, Te 44%", "motion": "stretches Zn–Te"}]}, "measured": ["Measured on ZnTe (F-43m): zone-centre LO phonon 25.5 meV (300 K).", "Measured on ZnTe (zincblende, F-43m): zone-centre LO phonon 205 cm⁻¹ (300 K).", "Measured on ZnTe (zincblende, F-43m): zone-centre LO phonon 208 cm⁻¹."], "ground_state": {"method": "r²SCAN+rVV10", "program": "dft", "energy_above_hull_meV_per_atom": 141, "magnetic_order": "none"}, "notes_on_the_results": {"notes": ["By symmetry, the optical modes are 2E2, seen in Raman spectra alone; A2, seen in infrared spectra alone; 3E1, seen in both Raman and infrared spectra; and 2B1 + 2B2, seen in neither.", "The Born charges, as means over directions and each element's atoms, are 2.34 for Zn and −2.34 for Te. A line's dipole needn't follow from the mean Born charges, since their principal values run from 1.58 to 2.90 for Zn and from −2.83 to −1.65 for Te.", "The remaining notes are on the crystal's structure and ground state.", "The crystal's relaxation began in space group P3_121 with 6 atoms in the primitive cell, and ended within 0.03 Å of the higher symmetry of space group P6_422.", "The crystal lies 141 meV per atom above another structure of this formula, a measured one (COD 1540181) in space group F-43m."]}, "run_times": {"this_property": ["r²SCAN+rVV10 finite-difference Γ-point phonons with their ground state (6 atoms, 243 k-points): 31 s on 16 vCPUs (AMD EPYC).", "r²SCAN DFPT permittivity and Born charges with their ground state (6 atoms, 243 k-points, further k-points of its own for the field's response): 34 s on 16 vCPUs (AMD EPYC).", "Together these used 17 vCPU-minutes."]}}